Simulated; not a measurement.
{"formula": "Zn3(VO)2(PO4)4", "space_group": "Fmm2", "property": "infrared spectrum", "method": {"name": "r²SCAN, from the harmonic vibrations at Γ and the Born charges", "program": "dft", "known_error": "In our tests of r²SCAN on 200 measured infrared and Raman lines of 41 crystals, half of the frequencies were within 1.6% and nine in ten within 7%, soft ones worst, but no intensity was compared with a measurement."}, "notes": ["By symmetry, the optical modes are 15A2, seen in Raman spectra alone; and 22A1 + 20B1 + 21B2, seen in both Raman and infrared spectra.", "Only a few kinds of bond are examined in naming a mode's motion, so it may also stretch others.", "The lines are at their harmonic, transverse frequencies, and a negative one is imaginary. Stability away from Γ wasn't calculated. Intensities are areas, averaged over directions and for a mole of the formula as it's written. A relative one has the largest as 100, and is null where symmetry forbids the line. Brackets give the direction of the field that is absorbed. Only the main shares of the kinetic energy are given.", "The remaining notes are on the crystal's structure and ground state.", "The gap in r²SCAN is typically 20 to 30% too narrow, by our tests."], "caution": "Some of these results are doubtful; see the notes after them.", "structure": {"cell": {"a": 12.156, "b": 12.318, "c": 9.282}, "sites": [["Zn", "4a", 0, 0, 0], ["Zn", "8c", 0, 0.119, 0.3936], ["V", "8b", 0.25, 0.25, 0.2121], ["P", "8c", 0, 0.1889, 0.7412], ["P", "8d", 0.1953, 0, 0.2383], ["O", "8b", 0.25, 0.25, 0.0437], ["O", "8c", 0, 0.1161, 0.8673], ["O", "8c", 0, 0.1416, 0.5935], ["O", "8d", 0.1109, 0, 0.3637], ["O", "8d", 0.1398, 0, 0.0939], ["O", "16e", 0.0985, 0.2274, 0.2623], ["O", "16e", 0.2318, 0.1027, 0.7586]], "relaxed_in": "r²SCAN", "starting_structure": "a calculated one from the Alexandria database"}, "values": {"infrared_active_lines": 63, "strongest_line_cm-1": 903, "its_intensity_km_per_mol": 5236, "total_intensity_km_per_mol": 26331, "highest_polar_longitudinal_frequency_cm-1": 1354, "lines": [{"frequency_cm-1": -14, "symmetry": "B2 (∥ b)", "relative_intensity": 0, "raman_active": true, "kinetic_energy": "O 89%"}, {"frequency_cm-1": 49, "symmetry": "B1 (∥ a)", "relative_intensity": 0, "raman_active": true, "kinetic_energy": "O 53%, Zn 45%"}, {"frequency_cm-1": 58, "symmetry": "A2", "relative_intensity": null, "raman_active": true, "kinetic_energy": "O 58%, V 29%"}, {"frequency_cm-1": 75, "symmetry": "B1 (∥ a)", "relative_intensity": 0, "raman_active": true, "kinetic_energy": "O 75%, P 23%"}, {"frequency_cm-1": 89, "symmetry": "B2 (∥ b)", "relative_intensity": 0, "raman_active": true, "kinetic_energy": "Zn 47%, O 40%"}, {"frequency_cm-1": 103, "symmetry": "A2", "relative_intensity": null, "raman_active": true, "kinetic_energy": "Zn 77%, O 16%"}, {"frequency_cm-1": 104, "symmetry": "A1 (∥ c)", "relative_intensity": 0, "raman_active": true, "kinetic_energy": "O 75%"}, {"frequency_cm-1": 111, "symmetry": "B1 (∥ a)", "relative_intensity": 0, "raman_active": true, "kinetic_energy": "O 40%, Zn 34%"}, {"frequency_cm-1": 131, "symmetry": "A1 (∥ c)", "relative_intensity": 0, "raman_active": true, "kinetic_energy": "Zn 51%, O 37%"}, {"frequency_cm-1": 135, "symmetry": "A2", "relative_intensity": null, "raman_active": true, "kinetic_energy": "O 95%"}, {"frequency_cm-1": 138, "symmetry": "B1 (∥ a)", "relative_intensity": 0, "raman_active": true, "kinetic_energy": "O 89%"}, {"frequency_cm-1": 142, "symmetry": "B2 (∥ b)", "relative_intensity": 0, "raman_active": true, "kinetic_energy": "O 81%"}, {"frequency_cm-1": 144, "symmetry": "B2 (∥ b)", "relative_intensity": 0, "raman_active": true, "kinetic_energy": "Zn 41%, O 31%, V 23%"}, {"frequency_cm-1": 151, "symmetry": "A1 (∥ c)", "relative_intensity": 1, "raman_active": true, "kinetic_energy": "O 58%, P 21%, Zn 20%"}, {"frequency_cm-1": 159, "symmetry": "A2", "relative_intensity": null, "raman_active": true, "kinetic_energy": "O 79%, P 15%"}, {"frequency_cm-1": 176, "symmetry": "B1 (∥ a)", "relative_intensity": 0, "raman_active": true, "kinetic_energy": "O 71%"}, {"frequency_cm-1": 183, "symmetry": "B2 (∥ b)", "relative_intensity": 1, "raman_active": true, "kinetic_energy": "O 45%, Zn 44%"}, {"frequency_cm-1": 186, "symmetry": "B1 (∥ a)", "relative_intensity": 7, "raman_active": true, "kinetic_energy": "O 67%, Zn 24%"}, {"frequency_cm-1": 189, "symmetry": "A2", "relative_intensity": null, "raman_active": true, "kinetic_energy": "O 73%, V 21%"}, {"frequency_cm-1": 190, "symmetry": "A1 (∥ c)", "relative_intensity": 0, "raman_active": true, "kinetic_energy": "Zn 42%, O 33%, V 20%"}, {"frequency_cm-1": 198, "symmetry": "B2 (∥ b)", "relative_intensity": 0, "raman_active": true, "kinetic_energy": "O 55%, Zn 28%, V 15%"}, {"frequency_cm-1": 209, "symmetry": "A1 (∥ c)", "relative_intensity": 0, "raman_active": true, "kinetic_energy": "Zn 45%, O 35%"}, {"frequency_cm-1": 228, "symmetry": "B2 (∥ b)", "relative_intensity": 7, "raman_active": true, "kinetic_energy": "Zn 48%, O 47%"}, {"frequency_cm-1": 251, "symmetry": "B1 (∥ a)", "relative_intensity": 2, "raman_active": true, "kinetic_energy": "O 82%"}, {"frequency_cm-1": 256, "symmetry": "A1 (∥ c)", "relative_intensity": 0, "raman_active": true, "kinetic_energy": "O 54%, Zn 30%, P 15%"}, {"frequency_cm-1": 269, "symmetry": "B2 (∥ b)", "relative_intensity": 4, "raman_active": true, "kinetic_energy": "O 85%"}, {"frequency_cm-1": 273, "symmetry": "A1 (∥ c)", "relative_intensity": 3, "raman_active": true, "kinetic_energy": "O 68%, Zn 22%"}, {"frequency_cm-1": 279, "symmetry": "B1 (∥ a)", "relative_intensity": 2, "raman_active": true, "kinetic_energy": "O 74%"}, {"frequency_cm-1": 282, "symmetry": "A2", "relative_intensity": null, "raman_active": true, "kinetic_energy": "O 89%"}, {"frequency_cm-1": 300, "symmetry": "B2 (∥ b)", "relative_intensity": 2, "raman_active": true, "kinetic_energy": "O 63%, Zn 20%"}, {"frequency_cm-1": 310, "symmetry": "A1 (∥ c)", "relative_intensity": 2, "raman_active": true, "kinetic_energy": "O 64%, Zn 18%"}, {"frequency_cm-1": 314, "symmetry": "B1 (∥ a)", "relative_intensity": 21, "raman_active": true, "kinetic_energy": "O 42%, Zn 22%, V 19%"}, {"frequency_cm-1": 316, "symmetry": "B2 (∥ b)", "relative_intensity": 7, "raman_active": true, "kinetic_energy": "O 71%"}, {"frequency_cm-1": 332, "symmetry": "A2", "relative_intensity": null, "raman_active": true, "kinetic_energy": "O 92%"}, {"frequency_cm-1": 333, "symmetry": "A1 (∥ c)", "relative_intensity": 3, "raman_active": true, "kinetic_energy": "O 54%, Zn 18%, P 18%"}, {"frequency_cm-1": 362, "symmetry": "B1 (∥ a)", "relative_intensity": 3, "raman_active": true, "kinetic_energy": "O 64%, V 32%"}, {"frequency_cm-1": 370, "symmetry": "B2 (∥ b)", "relative_intensity": 0, "raman_active": true, "kinetic_energy": "V 52%, O 43%"}, {"frequency_cm-1": 382, "symmetry": "B1 (∥ a)", "relative_intensity": 10, "raman_active": true, "kinetic_energy": "O 66%, V 27%"}, {"frequency_cm-1": 392, "symmetry": "B2 (∥ b)", "relative_intensity": 48, "raman_active": true, "kinetic_energy": "O 78%, V 16%"}, {"frequency_cm-1": 399, "symmetry": "A2", "relative_intensity": null, "raman_active": true, "kinetic_energy": "O 86%"}, {"frequency_cm-1": 404, "symmetry": "B1 (∥ a)", "relative_intensity": 8, "raman_active": true, "kinetic_energy": "O 92%"}, {"frequency_cm-1": 412, "symmetry": "A2", "relative_intensity": null, "raman_active": true, "kinetic_energy": "O 94%"}, {"frequency_cm-1": 422, "symmetry": "B2 (∥ b)", "relative_intensity": 0, "raman_active": true, "kinetic_energy": "O 85%"}, {"frequency_cm-1": 430, "symmetry": "B1 (∥ a)", "relative_intensity": 30, "raman_active": true, "kinetic_energy": "O 81%"}, {"frequency_cm-1": 443, "symmetry": "A1 (∥ c)", "relative_intensity": 1, "raman_active": true, "kinetic_energy": "O 85%"}, {"frequency_cm-1": 462, "symmetry": "A1 (∥ c)", "relative_intensity": 0, "raman_active": true, "kinetic_energy": "O 94%"}, {"frequency_cm-1": 464, "symmetry": "B2 (∥ b)", "relative_intensity": 30, "raman_active": true, "kinetic_energy": "O 75%"}, {"frequency_cm-1": 485, "symmetry": "A2", "relative_intensity": null, "raman_active": true, "kinetic_energy": "O 83%"}, {"frequency_cm-1": 508, "symmetry": "A2", "relative_intensity": null, "raman_active": true, "kinetic_energy": "O 63%, P 37%"}, {"frequency_cm-1": 544, "symmetry": "B1 (∥ a)", "relative_intensity": 0, "raman_active": true, "kinetic_energy": "O 43%, P 39%, V 18%"}, {"frequency_cm-1": 552, "symmetry": "A1 (∥ c)", "relative_intensity": 0, "raman_active": true, "kinetic_energy": "O 62%, P 36%"}, {"frequency_cm-1": 561, "symmetry": "A1 (∥ c)", "relative_intensity": 2, "raman_active": true, "kinetic_energy": "O 64%, P 32%"}, {"frequency_cm-1": 561, "symmetry": "B2 (∥ b)", "relative_intensity": 0, "raman_active": true, "kinetic_energy": "O 61%, P 32%"}, {"frequency_cm-1": 572, "symmetry": "B1 (∥ a)", "relative_intensity": 0, "raman_active": true, "kinetic_energy": "O 69%, P 24%"}, {"frequency_cm-1": 576, "symmetry": "A2", "relative_intensity": null, "raman_active": true, "kinetic_energy": "O 65%, P 33%"}, {"frequency_cm-1": 609, "symmetry": "A1 (∥ c)", "relative_intensity": 0, "raman_active": true, "kinetic_energy": "O 75%, P 24%"}, {"frequency_cm-1": 612, "symmetry": "B2 (∥ b)", "relative_intensity": 0, "raman_active": true, "kinetic_energy": "O 55%, P 29%, V 16%"}, {"frequency_cm-1": 635, "symmetry": "B1 (∥ a)", "relative_intensity": 1, "raman_active": true, "kinetic_energy": "O 68%, P 18%"}, {"frequency_cm-1": 658, "symmetry": "A1 (∥ c)", "relative_intensity": 1, "raman_active": true, "kinetic_energy": "O 70%, P 28%"}, {"frequency_cm-1": 675, "symmetry": "B2 (∥ b)", "relative_intensity": 7, "raman_active": true, "kinetic_energy": "O 71%, P 19%"}, {"frequency_cm-1": 833, "symmetry": "B1 (∥ a)", "relative_intensity": 68, "raman_active": true, "kinetic_energy": "O 67%, P 32%", "motion": "stretches P–O"}, {"frequency_cm-1": 859, "symmetry": "A2", "relative_intensity": null, "raman_active": true, "kinetic_energy": "O 72%, P 28%", "motion": "stretches P–O"}, {"frequency_cm-1": 903, "symmetry": "B2 (∥ b)", "relative_intensity": 100, "raman_active": true, "kinetic_energy": "O 65%, P 34%", "motion": "stretches P–O"}, {"frequency_cm-1": 924, "symmetry": "B2 (∥ b)", "relative_intensity": 3, "raman_active": true, "kinetic_energy": "O 76%, P 23%", "motion": "stretches P–O"}, {"frequency_cm-1": 938, "symmetry": "B1 (∥ a)", "relative_intensity": 19, "raman_active": true, "kinetic_energy": "O 64%, P 36%", "motion": "stretches P–O"}, {"frequency_cm-1": 939, "symmetry": "A1 (∥ c)", "relative_intensity": 0, "raman_active": true, "kinetic_energy": "O 83%, P 17%", "motion": "stretches P–O"}, {"frequency_cm-1": 978, "symmetry": "B1 (∥ a)", "relative_intensity": 3, "raman_active": true, "kinetic_energy": "O 86%", "motion": "stretches P–O"}, {"frequency_cm-1": 990, "symmetry": "A1 (∥ c)", "relative_intensity": 0, "raman_active": true, "kinetic_energy": "O 96%", "motion": "stretches P–O"}, {"frequency_cm-1": 1008, "symmetry": "A2", "relative_intensity": null, "raman_active": true, "kinetic_energy": "O 63%, P 29%", "motion": "stretches P–O"}, {"frequency_cm-1": 1015, "symmetry": "A1 (∥ c)", "relative_intensity": 14, "raman_active": true, "kinetic_energy": "O 67%, P 32%", "motion": "stretches P–O"}, {"frequency_cm-1": 1064, "symmetry": "A1 (∥ c)", "relative_intensity": 6, "raman_active": true, "kinetic_energy": "O 76%, V 22%", "motion": "stretches V–O"}, {"frequency_cm-1": 1104, "symmetry": "A2", "relative_intensity": null, "raman_active": true, "kinetic_energy": "O 73%, V 20%", "motion": "stretches V–O"}, {"frequency_cm-1": 1154, "symmetry": "B1 (∥ a)", "relative_intensity": 7, "raman_active": true, "kinetic_energy": "O 66%, P 34%", "motion": "stretches P–O"}, {"frequency_cm-1": 1166, "symmetry": "A1 (∥ c)", "relative_intensity": 12, "raman_active": true, "kinetic_energy": "O 70%, P 30%", "motion": "stretches P–O"}, {"frequency_cm-1": 1181, "symmetry": "B2 (∥ b)", "relative_intensity": 14, "raman_active": true, "kinetic_energy": "O 82%, P 17%", "motion": "stretches P–O"}, {"frequency_cm-1": 1188, "symmetry": "A1 (∥ c)", "relative_intensity": 23, "raman_active": true, "kinetic_energy": "O 75%, P 25%", "motion": "stretches P–O"}, {"frequency_cm-1": 1297, "symmetry": "B2 (∥ b)", "relative_intensity": 2, "raman_active": true, "kinetic_energy": "O 61%, P 39%", "motion": "stretches P–O"}, {"frequency_cm-1": 1323, "symmetry": "A1 (∥ c)", "relative_intensity": 21, "raman_active": true, "kinetic_energy": "O 64%, P 36%", "motion": "stretches P–O"}]}, "ground_state": {"method": "r²SCAN", "program": "dft", "energy_above_hull_meV_per_atom": 48, "magnetic_order": "none"}, "notes_on_the_results": {"notes": ["The Born charges, as means over directions and each element's atoms, are 2.36 for Zn, 4.57 for V, 4.08 for P and −1.81 for O. A line's dipole needn't follow from the mean Born charges, since their principal values run from 2.78 to 5.82 for V, from 3.00 to 6.54 for P and from −4.73 to −0.30 for O.", "The lowest vibration at Γ, at 14i cm⁻¹, is too near zero to tell whether the crystal would distort."]}, "run_times": {"this_property": ["r²SCAN DFPT Γ-point phonons, permittivity and Born charges with their ground state (27 atoms, 4×4×4 k-mesh, further k-points of its own for the field's response): 1.9 min on 16 vCPUs (AMD EPYC)."]}}